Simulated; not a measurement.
{"material": "amorphous SiO₂/largely crystalline HfO₂ with an oxide layer of 75% B and 25% P", "family": "dipole layers between amorphous silica and largely crystalline hafnia", "design": {"dopant": "P", "codopant": "B", "share": 75}, "added_cations_1e14_per_cm2": {"B": 5.44, "P": 1.81}, "method": "Learned potentials made this structure. NEP89 quenched the two films, and PET-MAD relaxed them, and then, with every mass set to 25 u, melted the middle of the stack at 5000 K, held it at 3200 K for 4.5 ps, cooled it to 1400 K in 9 ps and then to 100 K, and relaxed it. r²SCAN at 500 eV (PAW, Γ point, dipole correction) then relaxed it for up to 12 steps, towards 0.12 eV/Å. Atoms tagged 0 stayed where the potentials put them, and those tagged 2 moved as one body. The undoped stacks' and crystalline oxides' values were calculated beforehand in the DFT code, with the same PAW files. A threshold shift is the vacuum step of a blank, which is the same stack with a layer of HfO₂, less this stack's. In trials with P alone, no chain of bonds joined the silica to the hafnia in 3 of 16 cells. The shift of such a cell is that of two separate faces with the oxide between them, and not of a bonded gate stack.", "check_against_measurements": "This method missed its check: for six elements, differences between mean shifts were 0.32 V off, where 0.25 was allowed and predicting no change gives 0.44. That supports a large change's direction, and not its size. The other quantities are unchecked. No measured shift was compared for B. No measured shift was compared for P.", "limits": "There is no silicon channel, gate metal or fixed charge, and the layer was put at the interface by hand. The potentials have no explicit long-range electrostatics. PET-MAD's energies favour large dipoles more than r²SCAN's do, so it probably exaggerates differences between layers. The slab's free faces can set its gap. The melt's height is fixed by an assumed volume for each oxide, which the added thickness mostly repeats.", "note": "This is one small glass. Its step scatters from glass to glass by 0.6 to 1.2 V, depending on the layer, so only the mean of many is a prediction. A state's shares are as the DFT code divides it among the atoms, and another division would give other shares.", "zero_of_the_shifts": "The blank only adds HfO₂ to HfO₂, which should shift nothing, yet its vacuum step lies 0.26 ± 0.05 V from that of the stack with no layer, for an unknown cause. So the zero of these shifts is unsure by about that much, and those from the blank were mostly more negative than the measured ones.", "threshold_shift_of_all_cells_V": {"mean": -0.31, "standard_error": 0.099, "cells": 124, "mean_from_the_stack_with_no_layer": -0.061}, "r2SCAN": {"vacuum_step_hafnia_less_silica_eV": -0.85, "slab_gap_eV": 4.262, "highest_filled_state_shares": {"O": 0.96, "Si": 0.0, "Hf": 0.04, "B": 0.0, "P": 0.0}, "lowest_empty_state_shares": {"O": 0.39, "Si": 0.0, "Hf": 0.6, "B": 0.0, "P": 0.0}, "threshold_shift_V": -0.973, "largest_force_left_eV_per_angstrom": 0.186, "dopants": {"B": {"effective_coordination_number": 3.08, "oxygen_bond_angstrom": 1.382, "share_of_its_oxygens_on_Si": 0.33, "share_of_its_oxygens_on_Hf": 0.67}, "P": {"effective_coordination_number": 3.95, "oxygen_bond_angstrom": 1.533, "share_of_its_oxygens_on_Si": 0.29, "share_of_its_oxygens_on_Hf": 0.43}}, "Si_O_Si_bridges": 43, "oxygens_on_one_Si": 10, "O_O_bonds": 0}, "structure_from_the_learned_potentials": {"cell_angstrom": [10.5, 10.5, 29.0], "elements": "O O Si O O O O O O Si Si Si Si O O Si O Si O O O Si Si O O Si O O Si O O O O Si O Si Si O O Si O O O O O O O O Si O O O Si O O O O Si Si Si Si O Si Si O O O O O Si O O Hf O O Hf O Hf Hf O O O Hf Hf O O Hf O Hf O Hf O O O Hf O Hf O O O O O Hf O O O O O O O O O O O O O O O O Hf O O Hf Hf O O O Hf O O Hf Hf O O O Hf O O Hf Hf O Hf Hf Hf O B B O O P B O B O O O O O O B O P B O O O", "tags": "1100100101001000111011101110101010011110011010010110010101100001001110102121212121212111222222121111122122221112111121111112112222112222122121221111111111111111111111", "positions_angstrom": [[9.272, 2.031, 12.716], [4.261, 8.551, 9.874], [0.344, 5.976, 6.235], [9.718, 9.804, 5.423], [2.773, 2.419, 9.185], [4.152, 6.838, 7.922], [7.251, 0.693, 5.308], [1.983, 2.36, 14.14], [0.529, 8.757, 7.542], [6.922, 9.716, 11.373], [0.458, 9.596, 8.914], [3.5, 6.407, 6.495], [5.458, 4.414, 11.752], [6.832, 5.11, 6.785], [0.654, 3.058, 7.966], [5.507, 4.121, 6.653], [6.978, 10.151, 9.808], [9.509, 8.288, 11.197], [7.855, 5.605, 9.143], [6.113, 8.684, 7.927], [0.504, 2.504, 10.657], [4.321, 2.95, 9.435], [8.157, 5.457, 10.718], [4.323, 5.068, 6.038], [0.393, 8.47, 12.049], [1.671, 9.427, 11.688], [4.277, 4.494, 15.747], [5.189, 3.599, 8.161], [1.151, 2.114, 9.164], [5.562, 2.706, 5.781], [6.716, 5.398, 11.451], [8.28, 10.356, 7.511], [6.494, 0.527, 12.189], [6.818, 10.139, 8.194], [4.544, 0.043, 5.391], [2.637, 1.006, 13.587], [9.08, 6.845, 15.366], [5.845, 8.59, 11.824], [9.703, 8.933, 9.713], [5.759, 1.071, 5.944], [3.595, 9.379, 7.542], [4.118, 6.612, 11.686], [4.958, 1.672, 10.276], [9.48, 6.137, 7.164], [4.045, 1.246, 12.823], [8.721, 3.647, 7.515], [3.735, 7.748, 5.533], [1.65, 9.521, 10.065], [0.486, 8.895, 5.908], [8.954, 4.074, 10.99], [9.048, 6.741, 11.155], [1.92, 6.02, 6.712], [4.563, 8.34, 8.346], [6.044, 2.989, 12.237], [1.916, 9.595, 5.463], [4.428, 4.168, 10.511], [0.292, 7.362, 5.338], [4.348, 8.174, 11.414], [5.333, 1.594, 11.877], [8.717, 0.44, 6.039], [3.476, 9.358, 5.913], [0.119, 4.393, 5.756], [10.071, 3.192, 6.75], [10.012, 3.171, 11.817], [9.642, 1.796, 6.038], [0.574, 0.648, 8.538], [3.13, 8.92, 12.158], [1.582, 0.309, 12.553], [3.95, 2.265, 16.063], [8.234, 5.179, 7.652], [8.346, 9.171, 11.887], [5.866, 0.78, 7.541], [6.702, 5.932, 22.166], [10.395, 6.701, 16.37], [4.953, 7.045, 21.875], [10.076, 6.756, 18.543], [6.701, 4.558, 23.638], [4.913, 2.003, 19.491], [1.455, 3.268, 23.266], [6.415, 0.691, 20.167], [3.204, 4.559, 23.637], [9.469, 0.082, 16.619], [8.454, 8.518, 23.262], [3.986, 6.615, 15.981], [1.456, 9.773, 21.679], [1.337, 2.614, 17.279], [8.368, 3.754, 19.58], [10.359, 5.601, 20.134], [3.202, 5.932, 22.163], [3.203, 9.808, 23.638], [10.203, 0.685, 22.162], [10.203, 4.561, 23.639], [3.203, 2.118, 23.692], [6.703, 7.368, 23.691], [5.189, 9.662, 19.449], [1.455, 4.522, 21.682], [4.8, 5.111, 19.527], [0.851, 8.096, 18.983], [8.416, 5.163, 18.305], [0.251, 0.438, 19.674], [7.733, 6.394, 16.035], [8.451, 4.523, 21.683], [8.454, 3.268, 23.265], [2.154, 5.621, 16.035], [10.203, 2.12, 23.69], [3.202, 7.367, 23.688], [4.953, 1.796, 21.875], [10.203, 7.371, 23.69], [0.307, 4.483, 15.35], [3.781, 6.824, 14.041], [3.566, 8.616, 19.371], [8.452, 9.772, 21.678], [8.984, 8.499, 15.104], [10.334, 3.051, 19.536], [6.608, 10.09, 16.077], [3.427, 0.634, 20.042], [8.453, 7.047, 21.874], [3.472, 3.453, 19.178], [8.498, 7.846, 18.419], [7.156, 1.421, 16.614], [6.515, 6.12, 19.962], [6.292, 3.488, 19.495], [10.409, 1.515, 18.107], [6.703, 0.682, 22.165], [1.806, 10.374, 17.377], [6.151, 8.688, 17.991], [10.202, 9.811, 23.631], [1.454, 8.518, 23.262], [4.953, 9.77, 21.681], [1.455, 1.799, 21.875], [1.857, 9.609, 19.535], [1.506, 4.312, 19.531], [4.954, 4.52, 21.68], [6.704, 2.118, 23.691], [6.704, 9.809, 23.637], [4.954, 8.516, 23.264], [0.785, 5.143, 17.807], [8.453, 1.799, 21.874], [3.203, 0.682, 22.166], [2.356, 3.429, 15.764], [1.453, 7.048, 21.873], [7.013, 6.681, 17.927], [10.202, 5.933, 22.166], [4.954, 3.267, 23.264], [4.629, 4.858, 13.07], [4.133, 6.117, 12.977], [0.799, 5.524, 16.393], [9.519, 6.002, 14.042], [2.828, 10.494, 14.953], [2.148, 9.661, 16.066], [4.859, 3.282, 16.071], [0.744, 9.296, 15.363], [10.318, 4.868, 14.095], [0.15, 4.178, 12.956], [5.254, 0.766, 18.03], [6.137, 3.087, 16.457], [5.512, 7.949, 15.901], [2.989, 5.764, 20.058], [8.415, 2.104, 18.102], [6.063, 8.966, 16.583], [2.831, 8.358, 16.319], [9.763, 9.801, 15.349], [8.939, 1.441, 13.903], [4.993, 6.005, 17.765], [9.602, 0.172, 14.1], [8.137, 1.863, 14.886]]}, "structure_after_r2SCAN": {"cell_angstrom": [10.5, 10.5, 29.0], "elements": "O O Si O O O O O O Si Si Si Si O O Si O Si O O O Si Si O O Si O O Si O O O O Si O Si Si O O Si O O O O O O O O Si O O O Si O O O O Si Si Si Si O Si Si O O O O O Si O O Hf O O Hf O Hf Hf O O O Hf Hf O O Hf O Hf O Hf O O O Hf O Hf O O O O O Hf O O O O O O O O O O O O O O O O Hf O O Hf Hf O O O Hf O O Hf Hf O O O Hf O O Hf Hf O Hf Hf Hf O B B O O P B O B O O O O O O B O P B O O O", "tags": "1100100101001000111011101110101010011110011010010110010101100001001110102121212121212111222222121111122122221112111121111112112222112222122121221111111111111111111111", "positions_angstrom": [[9.314, 2.086, 12.425], [4.253, 8.572, 9.867], [0.344, 5.976, 6.235], [9.718, 9.804, 5.423], [2.838, 2.345, 9.094], [4.152, 6.838, 7.922], [7.251, 0.693, 5.308], [2.042, 2.369, 14.09], [0.529, 8.757, 7.542], [6.936, 9.687, 11.363], [0.458, 9.596, 8.914], [3.5, 6.407, 6.495], [5.511, 4.367, 11.697], [6.832, 5.11, 6.785], [0.654, 3.058, 7.966], [5.507, 4.121, 6.653], [7.007, 10.134, 9.802], [9.521, 8.327, 11.195], [7.817, 5.67, 9.108], [6.113, 8.684, 7.927], [0.632, 2.559, 10.566], [4.358, 2.901, 9.396], [8.174, 5.508, 10.667], [4.323, 5.068, 6.038], [0.407, 8.509, 12.038], [1.71, 9.422, 11.648], [4.52, 4.727, 15.83], [5.189, 3.599, 8.161], [1.213, 2.094, 9.105], [5.562, 2.706, 5.781], [6.748, 5.388, 11.425], [8.28, 10.356, 7.511], [6.499, 0.49, 12.178], [6.818, 10.139, 8.194], [4.544, 0.043, 5.391], [2.738, 1.092, 13.429], [9.385, 7.006, 15.07], [5.872, 8.541, 11.772], [9.698, 8.971, 9.712], [5.759, 1.071, 5.944], [3.595, 9.379, 7.542], [4.148, 6.545, 11.578], [5.088, 1.644, 10.16], [9.48, 6.137, 7.164], [4.07, 1.389, 12.596], [8.721, 3.647, 7.515], [3.735, 7.748, 5.533], [1.673, 9.484, 10.025], [0.486, 8.895, 5.908], [9.06, 4.168, 10.825], [9.044, 6.792, 11.115], [1.92, 6.02, 6.712], [4.563, 8.34, 8.346], [6.184, 2.973, 12.13], [1.916, 9.595, 5.463], [4.438, 4.088, 10.506], [0.292, 7.362, 5.338], [4.367, 8.131, 11.393], [5.432, 1.604, 11.763], [8.717, 0.44, 6.039], [3.476, 9.358, 5.913], [0.119, 4.393, 5.756], [10.071, 3.192, 6.75], [10.105, 3.246, 11.637], [9.642, 1.796, 6.038], [0.574, 0.648, 8.538], [3.128, 8.838, 12.146], [1.676, 0.345, 12.438], [4.341, 2.5, 15.446], [8.234, 5.179, 7.652], [8.362, 9.188, 11.902], [5.866, 0.78, 7.541], [7.265, 6.088, 21.76], [10.752, 6.886, 16.002], [5.516, 7.201, 21.47], [10.635, 6.952, 18.167], [7.264, 4.715, 23.233], [5.477, 2.204, 19.168], [2.018, 3.424, 22.861], [6.971, 0.851, 19.755], [3.767, 4.715, 23.231], [9.787, 0.253, 16.375], [9.017, 8.674, 22.856], [4.331, 6.889, 15.812], [2.019, 9.93, 21.274], [1.886, 2.893, 17.168], [8.913, 4.008, 19.19], [10.907, 5.745, 19.712], [3.765, 6.088, 21.758], [3.766, 9.965, 23.232], [10.766, 0.841, 21.756], [10.766, 4.718, 23.233], [3.767, 2.274, 23.287], [7.267, 7.524, 23.285], [5.686, 9.855, 19.057], [2.018, 4.679, 21.277], [5.336, 5.282, 19.127], [1.346, 8.297, 18.746], [8.997, 5.402, 17.887], [0.708, 0.646, 19.388], [8.004, 6.628, 15.725], [9.015, 4.679, 21.278], [9.017, 3.424, 22.86], [2.463, 5.898, 15.299], [10.766, 2.276, 23.285], [3.766, 7.524, 23.283], [5.516, 1.953, 21.47], [10.766, 7.527, 23.284], [0.597, 4.612, 15.125], [4.452, 6.993, 13.871], [4.053, 8.84, 18.875], [9.015, 9.929, 21.272], [9.271, 8.651, 14.836], [10.836, 3.244, 19.193], [7.081, 10.335, 15.694], [3.974, 0.809, 19.654], [9.016, 7.204, 21.469], [4.048, 3.629, 18.813], [9.076, 8.081, 18.089], [7.514, 1.643, 16.405], [7.106, 6.244, 19.605], [6.847, 3.678, 19.128], [10.87, 1.694, 17.813], [7.266, 0.838, 21.76], [2.067, 10.608, 17.057], [6.717, 8.931, 17.609], [10.766, 9.967, 23.226], [2.018, 8.674, 22.857], [5.516, 9.926, 21.276], [2.018, 1.956, 21.47], [2.355, 9.825, 19.171], [2.044, 4.445, 19.07], [5.517, 4.677, 21.275], [7.267, 2.274, 23.286], [7.267, 9.965, 23.232], [5.517, 8.672, 22.859], [1.489, 5.456, 17.364], [9.016, 1.955, 21.469], [3.766, 0.838, 21.761], [2.683, 3.652, 15.489], [2.016, 7.204, 21.468], [7.562, 6.94, 17.676], [10.765, 6.09, 21.761], [5.517, 3.423, 22.858], [4.657, 4.796, 13.015], [4.362, 6.122, 12.879], [1.226, 5.762, 15.926], [9.772, 6.081, 13.788], [3.15, 10.555, 14.706], [2.379, 9.794, 15.791], [5.187, 3.499, 15.821], [0.998, 9.516, 15.043], [10.548, 4.938, 13.88], [0.306, 4.182, 12.778], [5.753, 0.982, 17.652], [6.447, 3.306, 16.262], [5.617, 8.425, 15.618], [3.538, 5.925, 19.651], [8.91, 2.348, 17.776], [6.443, 9.267, 16.222], [2.96, 8.466, 16.126], [9.997, 9.975, 15.094], [9.114, 1.589, 13.671], [5.526, 6.368, 17.477], [9.745, 0.32, 13.852], [8.455, 2.137, 14.683]]}, "run_times": ["melt and quench of 2 cells with the learned potential PET-MAD, 64 runs (166 atoms): 1,981 to 5,864 s each on 4 vCPUs (AMD EPYC, Intel Xeon).", "r²SCAN relaxation, 127 runs (166 atoms): 99 to 917 s each on 16 vCPUs (AMD EPYC, Intel Xeon).", "HSE06 single point, 4 runs (166 atoms): 399 to 1,049 s each on 16 vCPUs (AMD EPYC, Intel Xeon)."]}